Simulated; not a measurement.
{"formula": "CaMg3Ag", "space_group": "Cmmm", "property": "relaxed structure and formation energy", "method": {"name": "r²SCAN", "program": "dft", "known_error": "On alloys and other crystals with few anions or none in our tests, it missed measured formation enthalpies by 0.05 eV per atom and volumes by 1.5% on average. Its competing phases and elements may have used any of our builds. Put on one zero, their energies agreed within 0.13 meV per atom in nine of ten, but about one magnetic run in fifty ended in another state."}, "notes": ["A learned potential took the relaxation's first steps, and DFT finished it. No distortion of lower symmetry was looked for, except any that an order of spins or orbitals brings, so the crystal may be unstable against one.", "The hull is built from a list of measured and predicted phases of these elements, in the same method. Most of those were relaxed by a learned potential and then loosely by DFT, which in a few left the potential's cell as it was.", "In our tests the cohesive energies of 22 transition metals missed by 0.4 eV per atom on average, and a compound carries its elements' errors in proportion.", "The states at the Fermi level are averaged over about 0.1 eV.", "A label such as Mg1 counts that element's sites, in the structure's order.", "The formation energy is relative to fcc Ca, hcp Mg and fcc Ag.", "Our list of phases has no other structure of this formula, so none was compared."], "values": {"formation_energy_eV_per_atom": -0.163, "energy_above_hull_meV_per_atom": 12, "cohesive_energy_eV_per_atom": 2.18, "band_gap_eV": 0.0, "states_at_fermi_level_per_eV_per_atom": 0.46, "unenhanced_sommerfeld_coefficient_mJ_per_K2_per_mol_of_atoms": 1.09, "density_g_per_cm3": 2.99, "volume_Å3_per_atom": 24.51, "magnetic_order": "none", "dimensions_of_bonding": 3, "is_polar": false, "nearest_neighbours_Å": {"Mg–Ag": 2.72, "Ca–Ag": 3.15}, "neighbours": {"Ca": "2 Ag at 3.15 Å and 11 Mg at 3.45 to 3.65 Å", "Mg1": "2 Ag at 2.72 Å (180° apart), 8 Mg at 3.21 Å and 2 Ca at 3.64 Å [cuboctahedron]", "Mg2": "4 Ag at 2.76 Å, 4 Mg at 3.12 Å and 4 Ca at 3.49 Å [distorted icosahedron]", "Mg3": "2 Ag at 2.93 Å, 6 Mg at 3.12 to 3.35 Å and 4 Ca (2 at 3.45 and 2 at 3.65 Å)", "Ag": "7 Mg (1 at 2.72, 2 at 2.76 and 4 at 2.93 Å), 2 Ca at 3.15 Å and 1 Ag at 3.27 Å"}, "lowest_mixture_of_other_formulas": [{"formula": "CaMg2Ag", "space_group": "Cmcm", "share_of_atoms": 0.585, "formation_energy_eV_per_atom": -0.213, "structure_is_from": "OQMD"}, {"formula": "Mg26Ag7", "space_group": "Fm-3", "share_of_atoms": 0.254, "formation_energy_eV_per_atom": -0.117, "structure_is_from": "the Materials Project"}, {"formula": "CaMg2", "space_group": "P6_3/mmc", "share_of_atoms": 0.162, "formation_energy_eV_per_atom": -0.131, "structure_is_from": "the Materials Project"}], "energy_above_that_mixture_meV_per_atom": 12}, "structure": {"cell": {"a": 8.706, "b": 12.684, "c": 4.439}, "sites": [["Ca", "4i", 0, 0.2872, 0], ["Mg", "2a", 0, 0, 0], ["Mg", "2c", 0.5, 0, 0.5], ["Mg", "8q", 0.1924, 0.1258, 0.5], ["Ag", "4g", 0.3124, 0, 0]], "relaxed_in": "r²SCAN", "before_relaxation": {"source": "a calculated one from the Alexandria database", "space_group": "Cmmm", "cell": {"a": 8.724, "b": 12.67, "c": 4.485}, "sites": [["Ca", "4i", 0, 0.2858, 0], ["Mg", "2a", 0, 0, 0], ["Mg", "2c", 0.5, 0, 0.5], ["Mg", "8q", 0.1915, 0.127, 0.5], ["Ag", "4g", 0.3131, 0, 0]]}}, "notes_on_the_results": {"notes": ["The relaxed crystal is itself among the listed phases, one from Alexandria.", "No moments survive from a start with parallel spins."]}, "run_times": {"relaxation_and_ground_state": ["The learned potential PET-MAD, first guess at the structure, which DFT may not use (10 atoms): 15 s on 4 vCPUs (AMD EPYC).", "r²SCAN single point, 4 runs (10 atoms): from 9 s (128 k-points, light settings) to 20 s (128 k-points, spin-polarised, light settings) on 4 vCPUs (AMD EPYC), summing to 64 s.", "r²SCAN relaxation, 2 runs (10 atoms): 8 s (144 k-points, 5 steps) and 23 s (384 k-points, 7 steps) on 16 vCPUs (AMD EPYC).", "r²SCAN single point with band energies (10 atoms, 180 k-points, bands at 164 k-points): 14 s on 16 vCPUs (AMD EPYC).", "Together these used 17 vCPU-minutes."]}}